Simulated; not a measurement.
{"formula": "KTlCaCl6", "space_group": "P-31c", "property": "band gap", "method": {"name": "HSE06, without phonons or spin–orbit coupling, but for the values that name the coupling", "program": "dft", "known_error": "In our tests on 150 semiconductors to which it gave 1 to 4 eV, HSE06 missed the measured gap by 0.3 eV on average, and was up to about 1 eV too narrow in ionic ones."}, "notes": ["The change that spin–orbit coupling makes to the gap is from HSE06 made self-consistent with it.", "Coordinates of k are in the reciprocal axes of the conventional cell."], "structure": {"cell": {"a": 6.934, "c": 13.007}, "sites": [["K", "2b", 0, 0, 0], ["Tl", "2c", "1/3", "2/3", 0.25], ["Ca", "2d", "2/3", "1/3", 0.25], ["Cl", "12i", 0.0137, 0.3751, 0.134]], "relaxed_in": "r²SCAN+rVV10", "starting_structure": "a calculated one from the Alexandria database"}, "values": {"band_gap_eV": 3.88, "gap_type": "direct", "valence_top_at": "Γ", "conduction_bottom_at": "Γ", "least_direct_gap_eV": 3.88, "band_gap_with_spin_orbit_eV": 3.87, "least_direct_gap_with_spin_orbit_eV": 3.87}, "ground_state": {"method": "r²SCAN+rVV10", "program": "dft", "energy_above_hull_meV_per_atom": 14, "band_gap_eV": 3.03, "band_gap_with_spin_orbit_eV": 3.04, "magnetic_order": "none"}, "notes_on_the_results": {"notes": ["The valence bands are as high at a point near k = (0.42, −0.21, 0.43), to within 0.01 eV."]}, "run_times": {"this_property": ["HSE06 single point with band energies, 2 runs (18 atoms, 12 k-points): 41 s (bands at 1 k-point) and 61 s (bands at 4 k-points) on 16 vCPUs (Intel Xeon).", "HSE06+SOC single point with band energies (18 atoms, 12 k-points, bands at 1 k-point): 1.9 min on 32 vCPUs (Intel Xeon).", "Together these used 87 vCPU-minutes."]}}